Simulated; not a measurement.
{"formula": "PdSeS", "space_group": "C2/m", "property": "relaxed structure and formation energy", "method": {"name": "r²SCAN", "program": "dft", "known_error": "On layered and molecular crystals in our tests, it missed measured formation enthalpies by 0.09 eV per atom on average, and without dispersion forces made volumes 4% too large. Its competing phases and elements may have used any of our builds. Put on one zero, their energies agreed within 0.13 meV per atom in nine of ten, but about one magnetic run in fifty ended in another state."}, "notes": ["The hull is built from a list of measured and predicted phases of these elements, in the same method. Most of those were relaxed by a learned potential and then loosely by DFT, which in a few left the potential's cell as it was.", "In our tests the cohesive energies of 22 transition metals missed by 0.4 eV per atom on average, and a compound carries its elements' errors in proportion."], "caution": "Some of these results are doubtful; see the notes after them.", "structure": {"cell": {"a": 7.747, "b": 3.562, "c": 9.014, "beta": 97.58}, "sites": [["Pd", "4i", 0.0026, 0, 0.261], ["Se", "4i", 0.3891, 0, 0.8911], ["S", "4i", 0.4083, 0, 0.4039]], "relaxed_in": "r²SCAN", "before_relaxation": {"source": "a calculated one from the Alexandria database", "space_group": "C2/m", "cell": {"a": 7.618, "b": 3.616, "c": 9.044, "beta": 96.81}, "sites": [["Pd", "4i", 0.0042, 0, 0.2612], ["Se", "4i", 0.3839, 0, 0.891], ["S", "4i", 0.4077, 0, 0.4038]]}}, "values": {"formation_energy_eV_per_atom": -0.285, "energy_above_hull_meV_per_atom": 49, "cohesive_energy_eV_per_atom": 3.48, "band_gap_eV": 0.0, "states_at_fermi_level_per_eV_per_atom": 0.04, "unenhanced_sommerfeld_coefficient_mJ_per_K2_per_mol_of_atoms": 0.1, "density_g_per_cm3": 5.86, "volume_Å3_per_atom": 20.55, "magnetic_order": "none", "dimensions_of_bonding": 2, "is_polar": false, "nearest_neighbours_Å": {"S–S": 2.09, "Pd–S": 2.37, "Se–Se": 2.43}, "neighbours": {"Pd": "3 S (2 at 2.37 and 1 at 3.24 Å) and 3 Se (2 at 2.46 and 1 at 3.16 Å) [PdS₂Se₂ square, angles 85 to 97°; 2 more S at 3.50 Å]", "Se": "1 Se at 2.43 Å and 3 Pd (2 at 2.46 and 1 at 3.16 Å)", "S": "1 S at 2.09 Å and 3 Pd (2 at 2.37 and 1 at 3.24 Å)"}, "shortest_distances_of_other_pairs_Å": {"Pd–Pd": 3.56}, "lowest_mixture_of_other_formulas": [{"formula": "PdS2", "space_group": "Pbca", "share_of_atoms": 0.5, "formation_energy_eV_per_atom": -0.344, "structure_is_from": "the Materials Project"}, {"formula": "PdSe2", "space_group": "Pbca", "share_of_atoms": 0.5, "formation_energy_eV_per_atom": -0.325, "structure_is_from": "the Materials Project"}], "energy_above_that_mixture_meV_per_atom": 49}, "measured": ["Measured on PdSSe (PdS2 type): band gap 0.65 eV."], "notes_on_the_results": {"notes": ["DFT reaches this structure both by itself and after a learned potential has taken the relaxation's first steps. No distortion of lower symmetry was looked for, except any that an order of spins or orbitals brings, so the crystal may be unstable against one.", "The states at the Fermi level are averaged over about 0.1 eV. Its bands overlap so little that this average may be what gives it most of them, so they and the Sommerfeld coefficient are only rough.", "Through its 3 Se and 3 S, Pd shares edges with 6 Pd.", "The strongest bonds, judged by their lengths, form layers, and the shortest contact between those is Pd–Se at 3.16 Å.", "The formation energy is relative to fcc Pd (ferromagnetic in r²SCAN, unlike the real metal; the moments lower that metal by about 10 meV per Pd atom), trigonal Se and orthorhombic S₈.", "Another structure of this formula, one from the Materials Project in space group P2_12_12_1, lies 40 meV per atom below the crystal. That structure has a formation energy of −0.325 eV per atom and 21.6 Å³ per atom, and is listed with 12 atoms in its primitive cell. On its own mesh of k-points, that structure's gap is 0.5 eV in r²SCAN (a full calculation, which looks between those k-points, may find it up to 1 eV narrower, or closed).", "No lower state came from starting with parallel spins.", "It has no gap, as the valence and conduction bands overlap, by at least 0.20 eV.", "Its bands, in r²SCAN, touch or overlap only slightly, and that functional can close a real gap."]}, "run_times": {"relaxation_and_ground_state": ["The learned potential PET-MAD, first guess at the structure, which DFT may not use (6 atoms): 11 s on 4 vCPUs (AMD EPYC).", "r²SCAN single point, 5 runs (6 atoms): from 6 s (80 k-points, spin-polarised) to 13 s (288 k-points, spin-polarised, light settings) on 4 vCPUs, summing to 50 s.", "r²SCAN relaxation, 3 runs (6 atoms): from 12 s (300 k-points, 7 steps) to 21 s (784 k-points, 9 steps) on 16 vCPUs, summing to 49 s.", "r²SCAN relaxation, 2 runs (6 atoms, 144 k-points): 14 s (5 steps) and 15 s (6 steps) on 4 vCPUs (AMD EPYC).", "r²SCAN single point with band energies, 2 runs (6 atoms, 432 k-points): 11 s (bands at 465 k-points) and 20 s (bands at 1,831 k-points) on 16 vCPUs (AMD EPYC).", "r²SCAN single point with band energies, 2 runs (6 atoms, 432 k-points): 12 s (bands at 25 k-points) and 15 s (bands at 19 k-points) on 4 vCPUs.", "Together these used 29 vCPU-minutes."]}}